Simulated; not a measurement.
{"formula": "C6H9NO6", "space_group": "Cc", "property": "refractive index and optical absorption", "method": {"name": "r²SCAN+rVV10 by independent particles, moved to HSE06's gap, without excitons, local fields, phonons or spin–orbit coupling", "program": "dft", "known_error": "In our tests on three crystals of molecules or rare-gas atoms the refractive index was 6 to 9% too high, partly because their relaxed cells are denser than the measured ones."}, "notes": ["The onsets rest on HSE06's gap, which is too narrow in such crystals, and leave out excitons, which lower a real edge and so take back much of that error, or reverse it. In our two tests, that gap lay 0.3 and 0.4 eV above the measured edge of absorption.", "The remaining notes are on the crystal's structure and ground state.", "In a crystal of molecules, the gap in r²SCAN+rVV10 was typically 35 to 45% narrower than by G₀W₀ in our tests."], "values": {"refractive_index_at_long_wavelengths": 1.6, "electronic_permittivity": 2.57, "refractive_index_at_589_nm": 1.62, "refractive_index_at_589_nm_by_polarisation": {"nearly perpendicular to the bc plane": 1.59, "at 7° from c": 1.6, "along b": 1.66}, "birefringence_at_long_wavelengths": 0.07, "birefringence_at_589_nm": 0.073, "abbe_number": 66, "onset_of_direct_absorption_at_1_per_μm_eV": 6.96, "onset_above_band_gap_eV": 0.27, "onset_of_direct_absorption_at_10_per_μm_eV": 7.67, "direct_absorption_at_589_nm_per_μm": 0, "efficiency_of_an_ideal_solar_cell_0.5_μm_thick_by_direct_absorption_percent": 0.0}, "structure": {"cell": {"a": 7.758, "b": 18.551, "c": 6.379, "beta": 127.77}, "sites": [["C", "4a", 0, 0.051, 0], ["C", "4a", -0.0124, 0.3421, 0.1677], ["C", "4a", 0.1729, 0.3676, 0.9638], ["C", "4a", 0.2173, 0.2886, 0.9587], ["C", "4a", 0.375, 0.3807, 0.4514], ["C", "4a", 0.3792, 0.1102, 0.7496], ["H", "4a", 0.0164, 0.382, 0.7771], ["H", "4a", 0.0614, 0.2951, 0.2952], ["H", "4a", 0.1143, 0.4378, 0.1623], ["H", "4a", 0.2247, 0.2154, 0.7507], ["H", "4a", 0.2882, 0.0089, 0.2502], ["H", "4a", 0.3, 0.4012, 0.9887], ["H", "4a", 0.3463, 0.3779, 0.5987], ["H", "4a", 0.3666, 0.1756, 0.4642], ["H", "4a", 0.4637, 0.3329, 0.4671], ["O", "4a", 0.2023, 0.0563, 0.2118], ["O", "4a", 0.2118, 0.2721, 0.7554], ["O", "4a", 0.2307, 0.138, 0.7475], ["O", "4a", 0.2523, 0.2459, 0.1262], ["O", "4a", 0.4138, 0.4986, 0.8561], ["O", "4a", 0.4458, 0.0463, 0.8107], ["N", "4a", 0.1596, 0.3842, 0.1826]], "relaxed_in": "r²SCAN+rVV10", "starting_structure": "a measured one from the Crystallography Open Database"}, "ground_state": {"method": "r²SCAN+rVV10", "program": "dft", "energy_above_hull_meV_per_atom": 154, "magnetic_order": "none"}, "notes_on_the_results": {"notes": ["Every transition is moved up by 1.34 eV, which makes the least direct gap 6.71 eV, as in HSE06. That is also its band gap, to within 0.02 eV.", "The transition across r²SCAN+rVV10's least direct gap, at Γ, is forbidden or nearly so: its Kane energy 2|p|²/m is under 0.01 eV. The first transition at that point whose mean Kane energy is 1 eV or more lies 1.23 eV higher.", "Some polarisation reaches 1 per μm at 6.91 eV, and at 7.01 eV all of them do, a spread of 0.10 eV. The first polarisation lies at 60° from a and the last at 18° from a, 79° apart.", "Up to 14 eV, the mean ε₂, smoothed by 0.1 eV, has peaks of 3.3 at 8.4 eV and 2.2 at 10.4 eV."]}, "run_times": {"this_property": ["HSE06 single point with band energies (44 atoms, 15 k-points, bands at 5 k-points): 24 s on 16 vCPUs (AMD EPYC).", "r²SCAN+rVV10 single point with independent-particle optics (44 atoms, 48 k-points, 24-point k-mesh for the optics, 170 bands, k·p interpolation between the k-points): 32 s on 16 vCPUs (AMD EPYC).", "r²SCAN+rVV10 single point with independent-particle optics (44 atoms, 48 k-points, 1 k-point for the optics, 67 empty bands): 27 s on 16 vCPUs (AMD EPYC).", "Together these used 22 vCPU-minutes."]}}